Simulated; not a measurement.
{"series": "Se on C in 3C-SiC", "what_changes": "the dopant's concentration, and with it the shape of its ordered array", "about": "These values are gathered from the members' own records, and the series may have further members that aren't given here. A pair of members is compared in the methods that have both. The methods disagree on it if two put it in opposite orders, each by more than any stated margin, and it's otherwise too close to tell if one is within that margin. Signs are counted likewise. A percentage is null where the mean size is within the margin. Agreement between methods doesn't show that they're right.", "quantities": [{"quantity": "free electrons for each dopant, with holes negative", "methods_and_checks": ["Plane-wave PAW calculations in VASP 6.6.1 (our patched build) of ordered supercells with the undoped lattice, on r²SCAN's structures (with rVV10 in a layered host), with no spin–orbit coupling. Our own script unfolds their bands onto the host's."], "members": [{"member": "1.56% of the C sites (7.6×10²⁰ cm⁻³)", "note": "In HSE06, r²SCAN, TASK and LAK its effect on the Fermi level is uncertain. In LAK it mixes so much with the band that its mass is rough.", "HSE06": 2.0, "r²SCAN": 2.0, "TASK": 2.0, "LAK": 2.0}, {"member": "3.12% of the C sites (1.5×10²¹ cm⁻³)", "note": "In r²SCAN and TASK its effect on the Fermi level is uncertain. In HSE06, r²SCAN, TASK and LAK it mixes so much with the band that its mass is rough.", "HSE06": 2.0, "r²SCAN": 2.0, "TASK": 2.0, "LAK": 2.0}, {"member": "6.25% of the C sites (3.0×10²¹ cm⁻³)", "note": "In HSE06, r²SCAN, TASK and LAK its effect on the Fermi level is uncertain.", "HSE06": 2.0, "r²SCAN": 2.0, "TASK": 2.0, "LAK": 2.0}], "agreement": {"margin": 0.15, "all methods": {"on_each_member's_sign": {"agree": 3, "disagree": 0}, "on_each_pair's_order": {"agree": 0, "disagree": 0, "too_close_to_tell": 3}}, "r²SCAN against HSE06": {"on_each_member's_sign": {"agree": 3, "disagree": 0}, "on_each_pair's_order": {"agree": 0, "disagree": 0, "too_close_to_tell": 3}, "mean_difference": 0.0, "mean_absolute_difference_as_percent_of_the_mean_size": 0.0, "mean_absolute_difference_in_changes_between_members_as_percent_of_their_mean_size": null}, "TASK against HSE06": {"on_each_member's_sign": {"agree": 3, "disagree": 0}, "on_each_pair's_order": {"agree": 0, "disagree": 0, "too_close_to_tell": 3}, "mean_difference": 0.0, "mean_absolute_difference_as_percent_of_the_mean_size": 0.0, "mean_absolute_difference_in_changes_between_members_as_percent_of_their_mean_size": null}, "LAK against HSE06": {"on_each_member's_sign": {"agree": 3, "disagree": 0}, "on_each_pair's_order": {"agree": 0, "disagree": 0, "too_close_to_tell": 3}, "mean_difference": 0.0, "mean_absolute_difference_as_percent_of_the_mean_size": 0.0, "mean_absolute_difference_in_changes_between_members_as_percent_of_their_mean_size": null}}}, {"quantity": "the change in the gap between the host's band edges, at the undoped lattice, in eV", "methods_and_checks": ["Plane-wave PAW calculations in VASP 6.6.1 (our patched build) of ordered supercells with the undoped lattice, on r²SCAN's structures (with rVV10 in a layered host), with no spin–orbit coupling. Our own script unfolds their bands onto the host's. None of these functionals has the carriers' dynamical screening, which narrows a real doped crystal's gap, and only the hybrid has part of their exchange. The gap's narrowing by carriers missed our check: for Si in β-Ga₂O₃ and Zn in GaAs, HSE06 gave only about 12% of that inferred from measurements, and the meta-GGAs about 5%. For 11 isovalent dopants in tetrahedral hosts and In₂O₃, HSE06's change of gap, with the lattice free, always had the measured sign, and a median error of 0.02 eV, or 18% (15 to 34% in the meta-GGAs). It missed our check on the differences between one host's dopants. The array's shape matters. For 147 dopants in two shapes of cell, scaled to one concentration, r²SCAN's change of gap differed by a median of 0.012 eV (28% of it), and for one in ten by over 0.04 eV, or more than its own size. The edges are the host's own, at Γ and at X, and each is the mean of any states that the dopant splits, at one k-point of the cell. Its own states, a split-off one or another valley may lie further into the gap."], "members": [{"member": "1.56% of the C sites (7.6×10²⁰ cm⁻³)", "note": "In HSE06, r²SCAN, TASK and LAK its effect on the Fermi level is uncertain. In LAK it mixes so much with the band that its mass is rough.", "HSE06": -0.123, "r²SCAN": -0.08, "TASK": -0.112, "LAK": -0.129}, {"member": "3.12% of the C sites (1.5×10²¹ cm⁻³)", "note": "In r²SCAN and TASK its effect on the Fermi level is uncertain. In HSE06, r²SCAN, TASK and LAK it mixes so much with the band that its mass is rough.", "HSE06": -0.173, "r²SCAN": -0.106, "TASK": -0.161, "LAK": -0.191}, {"member": "6.25% of the C sites (3.0×10²¹ cm⁻³)", "note": "In HSE06, r²SCAN, TASK and LAK its effect on the Fermi level is uncertain.", "HSE06": -0.313, "r²SCAN": -0.183, "TASK": -0.268, "LAK": -0.314}], "agreement": {"margin": 0.01, "all methods": {"on_each_member's_sign": {"agree": 3, "disagree": 0}, "on_each_pair's_order": {"agree": 3, "disagree": 0}}, "r²SCAN against HSE06": {"on_each_member's_sign": {"agree": 3, "disagree": 0}, "on_each_pair's_order": {"agree": 3, "disagree": 0}, "mean_difference": 0.08, "mean_absolute_difference_as_percent_of_the_mean_size": 39.4, "mean_absolute_difference_in_changes_between_members_as_percent_of_their_mean_size": 45.8}, "TASK against HSE06": {"on_each_member's_sign": {"agree": 3, "disagree": 0}, "on_each_pair's_order": {"agree": 3, "disagree": 0}, "mean_difference": 0.0227, "mean_absolute_difference_as_percent_of_the_mean_size": 11.2, "mean_absolute_difference_in_changes_between_members_as_percent_of_their_mean_size": 17.9}, "LAK against HSE06": {"on_each_member's_sign": {"agree": 3, "disagree": 0}, "on_each_pair's_order": {"agree": 3, "disagree": 0}, "mean_difference": -0.00833, "mean_absolute_difference_as_percent_of_the_mean_size": 4.1, "mean_absolute_difference_in_changes_between_members_as_percent_of_their_mean_size": 8.9}}}, {"quantity": "the change in the gap once the lattice is free, in eV", "methods_and_checks": ["Plane-wave PAW calculations in VASP 6.6.1 (our patched build) of ordered supercells with the undoped lattice, on r²SCAN's structures (with rVV10 in a layered host), with no spin–orbit coupling. Our own script unfolds their bands onto the host's. None of these functionals has the carriers' dynamical screening, which narrows a real doped crystal's gap, and only the hybrid has part of their exchange. The gap's narrowing by carriers missed our check: for Si in β-Ga₂O₃ and Zn in GaAs, HSE06 gave only about 12% of that inferred from measurements, and the meta-GGAs about 5%. For 11 isovalent dopants in tetrahedral hosts and In₂O₃, HSE06's change of gap, with the lattice free, always had the measured sign, and a median error of 0.02 eV, or 18% (15 to 34% in the meta-GGAs). It missed our check on the differences between one host's dopants. The array's shape matters. For 147 dopants in two shapes of cell, scaled to one concentration, r²SCAN's change of gap differed by a median of 0.012 eV (28% of it), and for one in ten by over 0.04 eV, or more than its own size. The edges are the host's own, at Γ and at X, and each is the mean of any states that the dopant splits, at one k-point of the cell. Its own states, a split-off one or another valley may lie further into the gap. To that is added the undoped host's change of gap, in r²SCAN, under the strain that would free the doped cell."], "members": [{"member": "1.56% of the C sites (7.6×10²⁰ cm⁻³)", "note": "In HSE06, r²SCAN, TASK and LAK its effect on the Fermi level is uncertain. In LAK it mixes so much with the band that its mass is rough.", "HSE06": -0.116, "r²SCAN": -0.074, "TASK": -0.106, "LAK": -0.123}, {"member": "3.12% of the C sites (1.5×10²¹ cm⁻³)", "note": "In r²SCAN and TASK its effect on the Fermi level is uncertain. In HSE06, r²SCAN, TASK and LAK it mixes so much with the band that its mass is rough.", "HSE06": -0.16, "r²SCAN": -0.093, "TASK": -0.148, "LAK": -0.178}, {"member": "6.25% of the C sites (3.0×10²¹ cm⁻³)", "note": "In HSE06, r²SCAN, TASK and LAK its effect on the Fermi level is uncertain.", "HSE06": -0.286, "r²SCAN": -0.156, "TASK": -0.241, "LAK": -0.287}], "agreement": {"margin": 0.01, "all methods": {"on_each_member's_sign": {"agree": 3, "disagree": 0}, "on_each_pair's_order": {"agree": 3, "disagree": 0}}, "r²SCAN against HSE06": {"on_each_member's_sign": {"agree": 3, "disagree": 0}, "on_each_pair's_order": {"agree": 3, "disagree": 0}, "mean_difference": 0.0797, "mean_absolute_difference_as_percent_of_the_mean_size": 42.5, "mean_absolute_difference_in_changes_between_members_as_percent_of_their_mean_size": 51.8}, "TASK against HSE06": {"on_each_member's_sign": {"agree": 3, "disagree": 0}, "on_each_pair's_order": {"agree": 3, "disagree": 0}, "mean_difference": 0.0223, "mean_absolute_difference_as_percent_of_the_mean_size": 11.9, "mean_absolute_difference_in_changes_between_members_as_percent_of_their_mean_size": 20.6}, "LAK against HSE06": {"on_each_member's_sign": {"agree": 3, "disagree": 0}, "on_each_pair's_order": {"agree": 3, "disagree": 0}, "mean_difference": -0.00867, "mean_absolute_difference_as_percent_of_the_mean_size": 4.6, "mean_absolute_difference_in_changes_between_members_as_percent_of_their_mean_size": 10.0}}}, {"quantity": "the Fermi level's depth into the conduction band, in eV", "methods_and_checks": ["Plane-wave PAW calculations in VASP 6.6.1 (our patched build) of ordered supercells with the undoped lattice, on r²SCAN's structures (with rVV10 in a layered host), with no spin–orbit coupling. Our own script unfolds their bands onto the host's. The rise of the absorption edge, or of the Fermi level over the valence edge, missed our check: for 10 donors in oxides and GaN, HSE06's was always above the measured one, by a median of 0.24 eV, or 82%, and the meta-GGAs' by 0.23 to 0.29 eV. It had the right order in 39 of the 41 pairs of one lab's samples that differ by over 0.05 eV. Between two shapes of cell, for 120 donors and acceptors in r²SCAN, the dopant's effect on the Fermi level differed by a median of 0.006 eV (2% of its depth), and for one in ten by over 0.04 eV (9%). Its effect on the mass differed by under 4% of the mass for nine in ten."], "members": [{"member": "1.56% of the C sites (7.6×10²⁰ cm⁻³)", "note": "In HSE06, r²SCAN, TASK and LAK its effect on the Fermi level is uncertain. In LAK it mixes so much with the band that its mass is rough.", "HSE06": 0.564, "TASK": 0.573, "LAK": 0.486}, {"member": "3.12% of the C sites (1.5×10²¹ cm⁻³)", "note": "In r²SCAN and TASK its effect on the Fermi level is uncertain. In HSE06, r²SCAN, TASK and LAK it mixes so much with the band that its mass is rough.", "TASK": 0.765}, {"member": "6.25% of the C sites (3.0×10²¹ cm⁻³)", "note": "In HSE06, r²SCAN, TASK and LAK its effect on the Fermi level is uncertain.", "HSE06": 1.209, "TASK": 1.196, "LAK": 1.047}]}, {"quantity": "the electrons' optical mass, in free electron masses", "methods_and_checks": ["Plane-wave PAW calculations in VASP 6.6.1 (our patched build) of ordered supercells with the undoped lattice, on r²SCAN's structures (with rVV10 in a layered host), with no spin–orbit coupling. Our own script unfolds their bands onto the host's. The masses missed our check against measured plasma energies: for 10 pairs of host and dopant, HSE06's median error was 32%, and the meta-GGAs' 19 to 34%. In HSE06, Mo in In₂O₃ got no mass, and counts as a miss. P in Ge was within 1%, Sn in In₂O₃ about 10% too light, C in GaAs 45% too heavy, and Nb in SrTiO₃ 65% too light. Two labs' masses for Al in ZnO themselves differ by a factor of 1.8. Between two shapes of cell, for 120 donors and acceptors in r²SCAN, the dopant's effect on the Fermi level differed by a median of 0.006 eV (2% of its depth), and for one in ten by over 0.04 eV (9%). Its effect on the mass differed by under 4% of the mass for nine in ten."], "members": [{"member": "1.56% of the C sites (7.6×10²⁰ cm⁻³)", "note": "In HSE06, r²SCAN, TASK and LAK its effect on the Fermi level is uncertain. In LAK it mixes so much with the band that its mass is rough.", "HSE06": 0.352, "r²SCAN": 0.369, "TASK": 0.345, "LAK": 0.374}, {"member": "3.12% of the C sites (1.5×10²¹ cm⁻³)", "note": "In r²SCAN and TASK its effect on the Fermi level is uncertain. In HSE06, r²SCAN, TASK and LAK it mixes so much with the band that its mass is rough.", "HSE06": 0.381, "r²SCAN": 0.411, "TASK": 0.38, "LAK": 0.411}, {"member": "6.25% of the C sites (3.0×10²¹ cm⁻³)", "note": "In HSE06, r²SCAN, TASK and LAK its effect on the Fermi level is uncertain.", "HSE06": 0.424, "r²SCAN": 0.456, "TASK": 0.424, "LAK": 0.45}], "agreement": {"margin": 0.03, "all methods": {"on_each_member's_sign": {"agree": 3, "disagree": 0}, "on_each_pair's_order": {"agree": 2, "disagree": 0, "too_close_to_tell": 1}}, "r²SCAN against HSE06": {"on_each_member's_sign": {"agree": 3, "disagree": 0}, "on_each_pair's_order": {"agree": 2, "disagree": 0, "too_close_to_tell": 1}, "mean_difference": 0.0263, "mean_absolute_difference_as_percent_of_the_mean_size": 6.8, "mean_absolute_difference_in_changes_between_members_as_percent_of_their_mean_size": 20.8}, "TASK against HSE06": {"on_each_member's_sign": {"agree": 3, "disagree": 0}, "on_each_pair's_order": {"agree": 2, "disagree": 0, "too_close_to_tell": 1}, "mean_difference": -0.00267, "mean_absolute_difference_as_percent_of_the_mean_size": 0.7, "mean_absolute_difference_in_changes_between_members_as_percent_of_their_mean_size": 9.7}, "LAK against HSE06": {"on_each_member's_sign": {"agree": 3, "disagree": 0}, "on_each_pair's_order": {"agree": 2, "disagree": 0, "too_close_to_tell": 1}, "mean_difference": 0.026, "mean_absolute_difference_as_percent_of_the_mean_size": 6.7, "mean_absolute_difference_in_changes_between_members_as_percent_of_their_mean_size": 11.1}}}, {"quantity": "the electrons' optical mass over that of the undoped host's rigid bands with as many, less one, in %", "methods_and_checks": ["Plane-wave PAW calculations in VASP 6.6.1 (our patched build) of ordered supercells with the undoped lattice, on r²SCAN's structures (with rVV10 in a layered host), with no spin–orbit coupling. Our own script unfolds their bands onto the host's. Between two shapes of cell, for 120 donors and acceptors in r²SCAN, the dopant's effect on the Fermi level differed by a median of 0.006 eV (2% of its depth), and for one in ten by over 0.04 eV (9%). Its effect on the mass differed by under 4% of the mass for nine in ten."], "members": [{"member": "1.56% of the C sites (7.6×10²⁰ cm⁻³)", "note": "In HSE06, r²SCAN, TASK and LAK its effect on the Fermi level is uncertain. In LAK it mixes so much with the band that its mass is rough.", "HSE06": -3.0, "r²SCAN": 0.0, "TASK": -1.0, "LAK": -1.0}, {"member": "3.12% of the C sites (1.5×10²¹ cm⁻³)", "note": "In r²SCAN and TASK its effect on the Fermi level is uncertain. In HSE06, r²SCAN, TASK and LAK it mixes so much with the band that its mass is rough.", "HSE06": -5.0, "r²SCAN": 0.0, "TASK": -1.0, "LAK": -2.0}, {"member": "6.25% of the C sites (3.0×10²¹ cm⁻³)", "note": "In HSE06, r²SCAN, TASK and LAK its effect on the Fermi level is uncertain.", "HSE06": -6.0, "r²SCAN": -2.0, "TASK": -2.0, "LAK": -4.0}], "agreement": {"margin": 8.0, "all methods": {"on_each_member's_sign": {"agree": 0, "disagree": 0, "too_close_to_tell": 3}, "on_each_pair's_order": {"agree": 0, "disagree": 0, "too_close_to_tell": 3}}, "r²SCAN against HSE06": {"on_each_member's_sign": {"agree": 0, "disagree": 0, "too_close_to_tell": 3}, "on_each_pair's_order": {"agree": 0, "disagree": 0, "too_close_to_tell": 3}, "mean_difference": 4.0, "mean_absolute_difference_as_percent_of_the_mean_size": null, "mean_absolute_difference_in_changes_between_members_as_percent_of_their_mean_size": null}, "TASK against HSE06": {"on_each_member's_sign": {"agree": 0, "disagree": 0, "too_close_to_tell": 3}, "on_each_pair's_order": {"agree": 0, "disagree": 0, "too_close_to_tell": 3}, "mean_difference": 3.33, "mean_absolute_difference_as_percent_of_the_mean_size": null, "mean_absolute_difference_in_changes_between_members_as_percent_of_their_mean_size": null}, "LAK against HSE06": {"on_each_member's_sign": {"agree": 0, "disagree": 0, "too_close_to_tell": 3}, "on_each_pair's_order": {"agree": 0, "disagree": 0, "too_close_to_tell": 3}, "mean_difference": 2.33, "mean_absolute_difference_as_percent_of_the_mean_size": null, "mean_absolute_difference_in_changes_between_members_as_percent_of_their_mean_size": null}}}, {"quantity": "the lattice's mean linear strain over the dopants' density, in Å³", "methods_and_checks": ["r²SCAN in VASP 6.6.1 (our patched build): the stress of an ordered supercell, relaxed at the undoped lattice, over the host's stiffness. Against measured lattices, for 17 dopants in Si, Ge, diamond, GaAs, GaSb and two oxides, the median error in the strain over the dopants' density was 0.25 Å³, or 9%, with every sign right, which passed our check. In those oxides, Nb's in SrTiO₃ was 1% too large, and Sn's in In₂O₃ 37% too small. It has no layered host."], "members": [{"member": "1.56% of the C sites (7.6×10²⁰ cm⁻³)", "note": "In HSE06, r²SCAN, TASK and LAK its effect on the Fermi level is uncertain. In LAK it mixes so much with the band that its mass is rough.", "r²SCAN": 4.4}, {"member": "3.12% of the C sites (1.5×10²¹ cm⁻³)", "note": "In r²SCAN and TASK its effect on the Fermi level is uncertain. In HSE06, r²SCAN, TASK and LAK it mixes so much with the band that its mass is rough.", "r²SCAN": 4.46}, {"member": "6.25% of the C sites (3.0×10²¹ cm⁻³)", "note": "In HSE06, r²SCAN, TASK and LAK its effect on the Fermi level is uncertain.", "r²SCAN": 4.59}]}]}